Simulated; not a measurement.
{"material": "perovskite BaTiO₃ with 6 Zr for Ti in 8 formula units, with its cations in a quasi-random order, stress-free", "wanted": "its permittivity, soft modes and gap, as a capacitor's dielectric", "series": ["perovskite ATiO₃ with 6 Zr for Ti in 8 formula units, with its cations in a quasi-random order, stress-free: A changes", "perovskite BaTiO₃ with n times 1 Zr for Ti, with its cations in a quasi-random order, stress-free: the share changes", "perovskite BaTiO₃ with 6 M for Ti in 8 formula units, with its cations in a quasi-random order, stress-free: M changes"], "method": "Plane-wave PAW DFT in VASP 6.6.1 (a patched build, r10), at 0 K and without spin, in a neutral periodic cell, Ba₈Ti₂Zr₆O₂₄. It has a cutoff of 600 eV, mostly the GW potentials, a correction for Pulay stress, and 8 k-points, moved a quarter of a step off Γ. Its cations' order is the one in that cell whose pair correlations are nearest to a random alloy's. The learned potential PET-MAD searched for distortions from 34 shaken starts, and PBEsol relaxed its lowest minimum. As the cell repeats, its remaining Ti atoms form endless rows of sites under 4 Å apart. Each functional relaxed the atoms and the lattice itself, and went on downhill wherever a vibration at Γ was unstable, alone or with a strain, whose stiffness was taken from the learned potential. So only distortions with this cell's period were tried. Force constants are by central differences: along all 117 directions in PBEsol, and along the soft and polar ones (20 in r²SCAN+rVV10 and 23 in the LDA) in the others, with PBEsol's between the rest. Optical permittivities and Born charges are by perturbation theory, which VASP doesn't have for meta-GGAs. So each permittivity that is labelled r²SCAN+rVV10 has that functional's structure and forces, but PBEsol's optical part and Born charges on that structure. For fields of 1 MV/cm, the atoms are relaxed at fixed strain under the field's forces on their zero-field Born charges, with the symmetry that the field leaves. Gaps are on a finer mesh through Γ. A hybrid's is for the r²SCAN+rVV10 structure, as PBEsol's gap there plus the hybrid's change from it on a coarse mesh. The dielectric-dependent hybrid is PBE0 with its share of exact exchange set to 1 over PBEsol's mean optical permittivity there.", "definitions": "Permittivities are relative and at fixed strain, for one domain with classical ions at 0 K, and have no part from moving walls, hopping defects or carriers. a, b and c are the conventional axes of the ideal perovskite structure, as this cell deforms them. Where it shears them, values along a, b and c are along the three perpendicular directions that lie nearest to them. A mean is a third of the trace. A numerical range is for every force constant being 0.1 eV/Å² stiffer or softer, and a permittivity is given as over a value where a direction that carries a dipole is too flat to resolve. The permittivity between two fields is the change in electric displacement over the change in field, each applied to the relaxed cell. An axis's soft mode is the lowest transverse vibration that gives at least a tenth of the ions' permittivity along it, or else the one that gives most. Where several give about a tenth, a slight change in the forces can change which that is. A negative frequency is an imaginary one. A polar distortion is one that allows a polarisation which the ions on their ideal sites wouldn't, and may be only a dopant's off-centring. Shifts are from the nearest ideal sites, less the anions' mean shift. Their polarisation has no part from the electrons, and includes that of the atoms that move around a dopant or vacancy, which isn't ferroelectricity. Space groups hold within 0.012 Å, and coordinations are Hoppe's effective ones. A cell's framework is the bonds of the cations on Ti's sites, up to 1.3 times each one's mean length. The cell counts as its phase while it keeps most of the ideal framework's bonds, gains few others, and keeps roughly its shape, so it may be tilted, distorted, or rebuilt around a dopant.", "known_errors": ["Against measurements, where the first method is judged by marks that were set beforehand. In these checks alone, a cell with any polar distortion counts as having a 1/ε of 0, since none of the measured crystals is ferroelectric.", "1/ε of zirconates, hafnates, scandates and like perovskites at room temperature, in r²SCAN+rVV10, PBEsol and the LDA: 22 values are off by a mean 10%, 13% and 11%, or with signs −2.5%, −8% and −2.3% (mark 20%). That passes.", "1/ε between undoped oxides or their axes, in r²SCAN+rVV10, PBEsol and the LDA: 20 changes are off by 23%, 24% and 26% of their mean size (mark 50%); the sign is right in 20, 20 and 20 of 20 (mark 80%). That passes. Scored again afterwards, with each polar cell's own permittivity: 20 changes are off by 24%, 26% and 26% of their mean size; the sign is right in 20, 19 and 20 of 20.", "1/ε with doping or alloying, in rutile, perovskites and MgO, where Al in rutile has only a sign, in r²SCAN+rVV10, PBEsol and the LDA: 7 changes are off by 132%, 122% and 136% of their mean size (mark 50%); the sign is right in 8, 5 and 7 of 10 (mark 80%). That misses. Scored again afterwards, with each polar cell's own permittivity: 7 changes are off by 62%, 72% and 63% of their mean size; the sign is right in 8, 6 and 7 of 10.", "The permittivity in a field has no check against measurements for such oxides.", "Undoped oxides' soft modes at room temperature, in r²SCAN+rVV10, PBEsol and the LDA: 11 values are off by a mean 17%, 27% and 15%, or with signs −14%, −27% and −9% (mark 15%). That misses.", "Undoped oxides' lattice constants at room temperature, in r²SCAN+rVV10, PBEsol and the LDA: 12 values are off by a mean 0.2%, 0.3% and 1.2%, or with signs −0.2%, −0.3% and −1.2% (mark 0.5%). That passes.", "Undoped oxides' optical permittivity, which for the first method is PBEsol's on its structure, in r²SCAN+rVV10, PBEsol and the LDA: 7 values are off by a mean 15%, 16% and 15%, or with signs 15%, 16% and 15% (mark 10%). That misses.", "Undoped oxides' gaps, mostly optical ones, in HSE06, the dielectric-dependent hybrid, r²SCAN+rVV10, PBEsol and the LDA: 18 values are off by a mean 8%, 6%, 29%, 42% and 40%, or with signs −2.6%, 3.0%, −29%, −42% and −40% (mark 10%); 11 changes are off by 38%, 20%, 38%, 48% and 43% of their mean size (mark 50%); the sign is right in 10, 11, 10, 9 and 10 of 11 (mark 80%). That passes.", "A ferroelectric cell's permittivity is that of one frozen domain. So a dopant or strain that makes it more polar can lower it here, and yet raise it at room temperature, by bringing the Curie point nearer. No such permittivity has a check against measurements.", "A finer k-mesh moved a soft mode's force constant by up to 0.1 eV/Å² in rutile, anatase and SrTiO₃, which is about 3% of a permittivity of 100, and 30% of one of 1,000. Equivalent axes can differ by as much. Four cases were repeated whole on finer meshes, which moved their gaps by under 1%.", "In the first 63 repeats in Quantum ESPRESSO, with other potentials, PBEsol's 1/ε differed by a median 3%. Soft crystals differed more: KTaO₃'s permittivity was about 330 here and 2,500 there, and BaO's 109 and 75.", "A doped cell is one arrangement, and not an average over them. So the arrangement, and the cell's shape, can decide the sign of a change, and of a trend with the share.", "The learned potential slightly favours polar forms. Of the first 135 cells that were searched again from another seed, two ended lower, by 1 and 4 meV per formula unit. "], "doubts": ["Some of these results are doubtful; see the notes after them."], "static_permittivity_along_a_b_c": {"r²SCAN+rVV10": [108, 108, 40.7], "PBEsol": [134, 134, 48.0]}, "mean_static_permittivity": {"r²SCAN+rVV10": 85.8, "PBEsol": 105}, "principal_static_permittivities": {"r²SCAN+rVV10": [40.7, 108, 108], "PBEsol": [48.0, 127, 141]}, "optical_permittivity_along_a_b_c": {"PBEsol on the r²SCAN+rVV10 structure": [5.19, 5.19, 5.01], "PBEsol": [5.21, 5.21, 5.02]}, "along b (the most polarisable axis in PBEsol)": {"static_permittivity's_numerical_range": {"r²SCAN+rVV10": [101, 117], "PBEsol": [122, 150]}, "permittivity_between_fields_of_±1_MV_per_cm": {"r²SCAN+rVV10": 88.7, "PBEsol": 104}, "polarisation_gained_in_each_field_uC_per_cm2": {"r²SCAN+rVV10": [7.77, 7.77], "PBEsol": [9.1, 9.1]}, "energy_stored_in_each_field_J_per_cm3": {"r²SCAN+rVV10": [3.52, 3.52], "PBEsol": [4.12, 4.12]}}, "soft_mode_along_a_b_c_per_cm": {"r²SCAN+rVV10": [86, 86, 118], "PBEsol": [78, 78, 106]}, "its_share_of_the_ions'_permittivity": {"r²SCAN+rVV10": [0.29, 0.29, 0.36], "PBEsol": [0.13, 0.13, 0.12]}, "the_cell's_lowest_and_highest_optical_vibration_per_cm": {"PBEsol": [43, 806]}, "gap_eV": {"r²SCAN+rVV10": 3.17, "PBEsol": 2.74, "HSE06": 4.27, "dielectric-dependent hybrid": 4.51}, "dielectric-dependent_hybrid's_share_of_exact_exchange": 0.195, "space_group": {"r²SCAN+rVV10": "P4mm, with a polar distortion", "PBEsol": "Cmc2_1, with a polar distortion", "LDA": "Cmc2_1, with a polar distortion"}, "a_b_c_A": {"r²SCAN+rVV10": [4.136, 4.136, 4.183], "PBEsol": [4.123, 4.123, 4.163]}, "angles_deg": {"r²SCAN+rVV10": [90.0, 90.0, 90.0], "PBEsol": [90.0, 90.0, 89.9]}, "volume_per_formula_unit_A3": {"r²SCAN+rVV10": 71.57, "PBEsol": 70.77}, "mean_polar_shift_of_Ti_along_a_b_c_A": {"r²SCAN+rVV10": [0.0, 0.0, 0.174], "PBEsol": [0.0, 0.0, 0.172]}, "polarisation_of_the_ions'_shifts_by_formal_charges_uC_per_cm2": {"r²SCAN+rVV10": 8.0, "PBEsol": 8.3}, "mean_angle_at_the_anions_that_join_octahedra_deg": {"r²SCAN+rVV10": 177.7, "PBEsol": 172.5}, "what_explains_them_in_r²SCAN+rVV10": {"by_element": {"Ba": {"mean_bond_A": 2.933, "shortest_bond_A": 2.874, "coordination": 11.9, "largest_shift_A": 0.07, "mean_PBEsol_born_charge_along_a_b_c_e": [2.74, 2.74, 2.78]}, "Zr": {"mean_bond_A": 2.091, "shortest_bond_A": 2.057, "coordination": 6.0, "largest_shift_A": 0.04, "mean_PBEsol_born_charge_along_a_b_c_e": [6.31, 6.31, 6.11]}, "Ti": {"mean_bond_A": 1.952, "shortest_bond_A": 1.811, "coordination": 5.0, "largest_shift_A": 0.17, "mean_PBEsol_born_charge_along_a_b_c_e": [6.06, 6.06, 4.93]}, "O": {"mean_PBEsol_born_charge_along_a_b_c_e": [-3.0, -3.0, -2.87]}}, "framework's_bonds": {"ideal": 48, "lost": 0, "new": 0}, "valence_edge": {"over_the_mean_potential_at_the_oxygen_cores_eV": 121.86, "elements'_shares": {"O": 0.99}}, "conduction_edge": {"over_the_mean_potential_at_the_oxygen_cores_eV": 125.02, "elements'_shares": {"Ti": 0.61, "Zr": 0.31, "O": 0.05}}}, "changes": {"from": "perovskite BaTiO₃, stress-free", "1000 over the mean static permittivity": {"r²SCAN+rVV10": -8.8, "PBEsol": -8.4, "methods_agree_on_the_sign": "no"}, "the permittivity between fields of ±1 MV/cm along the most polarisable axis": {"r²SCAN+rVV10": 35.3, "PBEsol": 37.6, "methods_agree_on_the_sign": "no"}, "the gap, in eV": {"r²SCAN+rVV10": 0.42, "PBEsol": 0.42, "HSE06": 0.4, "dielectric-dependent hybrid": 0.63, "methods_agree_on_the_sign": "yes"}}, "r²SCAN+rVV10_structure": {"cell_A": [[8.273, 0.0, 0.0], [0.0, 8.273, 0.0], [0.0, 0.0, 8.367]], "fractional_positions": {"Ba": "0.9955 0.9955 0.0030; 0.9955 0.9955 0.5030; 0.9955 0.5045 0.0030; 0.9955 0.5045 0.5030; 0.5045 0.9955 0.0030; 0.5045 0.9955 0.5030; 0.5045 0.5045 0.0030; 0.5045 0.5045 0.5030", "Zr": "0.2500 0.2500 0.2517; 0.2500 0.2500 0.7517; 0.2500 0.7500 0.2503; 0.2500 0.7500 0.7503; 0.7500 0.2500 0.2503; 0.7500 0.2500 0.7503", "Ti": "0.7500 0.7500 0.2681; 0.7500 0.7500 0.7681", "O": "0.2500 0.2500 0.0008; 0.9987 0.2500 0.2498; 0.2500 0.9987 0.2498; 0.2500 0.2500 0.5008; 0.9987 0.2500 0.7498; 0.2500 0.9987 0.7498; 0.2500 0.7500 0.9994; 0.9904 0.7500 0.2460; 0.2500 0.5013 0.2498; 0.2500 0.7500 0.4994; 0.9904 0.7500 0.7460; 0.2500 0.5013 0.7498; 0.7500 0.2500 0.9994; 0.5013 0.2500 0.2498; 0.7500 0.9904 0.2460; 0.7500 0.2500 0.4994; 0.5013 0.2500 0.7498; 0.7500 0.9904 0.7460; 0.7500 0.7500 0.9846; 0.5096 0.7500 0.2460; 0.7500 0.5096 0.2460; 0.7500 0.7500 0.4846; 0.5096 0.7500 0.7460; 0.7500 0.5096 0.7460"}}, "notes_on_the_results": {"doubts": ["In r²SCAN+rVV10, PBEsol and the LDA the cell is polar, so its permittivity may be a frozen ferroelectric's, and far from that at room temperature.", "In r²SCAN+rVV10 a vibration is so flat that the space group, and the directions of any tilts or polarisation, aren't settled."]}, "run_times": ["a search with the learned potential PET-MAD, 3 runs (20 to 40 atoms): 70 to 131 s each on 16 vCPUs (AMD EPYC, Intel Xeon).", "PBEsol relaxation in VASP, 2 runs (40 atoms): 472 to 473 s each on 32 vCPUs (AMD EPYC, Intel Xeon).", "PBEsol forces on displaced atoms in VASP, 4 runs (40 atoms): 1,243 to 2,806 s each on 32 vCPUs (AMD EPYC, Intel Xeon).", "r²SCAN+rVV10 relaxation in VASP, 3 runs (40 atoms): 1,479 to 2,197 s each on 32 vCPUs (AMD EPYC, Intel Xeon).", "PBEsol permittivity and Born charges by perturbation theory in VASP, 2 runs (40 atoms): 1,471 to 2,638 s each on 32 vCPUs (AMD EPYC).", "r²SCAN+rVV10 forces on displaced atoms in VASP, 2 runs (40 atoms): 1,041 to 1,358 s each on 32 vCPUs (AMD EPYC).", "r²SCAN+rVV10 relaxation under constant forces in VASP, 2 runs (40 atoms): 1,289 to 2,035 s each on 32 vCPUs (AMD EPYC).", "r²SCAN+rVV10 levels on a fine mesh in VASP (40 atoms): 1,234 s on 32 vCPUs (AMD EPYC).", "PBEsol relaxation under constant forces in VASP (40 atoms): 817 s on 32 vCPUs (AMD EPYC).", "PBEsol levels on a fine mesh in VASP, 2 runs (40 atoms): 714 to 969 s each on 32 vCPUs (AMD EPYC).", "LDA relaxation in VASP (40 atoms): 302 s on 32 vCPUs (Intel Xeon).", "LDA forces on displaced atoms in VASP, 3 runs (40 atoms): 343 to 1,661 s each on 32 vCPUs (AMD EPYC).", "LDA permittivity and Born charges by perturbation theory in VASP (40 atoms): 1,460 s on 32 vCPUs (AMD EPYC).", "LDA relaxation under constant forces in VASP (40 atoms): 535 s on 32 vCPUs (AMD EPYC).", "LDA levels on a fine mesh in VASP (40 atoms): 618 s on 32 vCPUs (AMD EPYC).", "HSE06 single point in VASP, 3 runs (20 to 40 atoms): 317 to 812 s each on 32 vCPUs (AMD EPYC).", "dielectric-dependent hybrid single point in VASP (40 atoms): 868 s on 32 vCPUs (AMD EPYC).", "PBEsol relaxation in VASP, 8 runs (20 atoms): 161 to 1,376 s each on 16 vCPUs (AMD EPYC, Intel Xeon).", "PBEsol forces on displaced atoms in VASP, 3 runs (20 atoms): 767 to 1,087 s each on 16 vCPUs (AMD EPYC).", "r²SCAN+rVV10 relaxation in VASP, 3 runs (20 atoms): 628 to 1,271 s each on 16 vCPUs (AMD EPYC, Intel Xeon).", "PBEsol permittivity and Born charges by perturbation theory in VASP, 2 runs (20 atoms): 784 to 1,120 s each on 16 vCPUs (AMD EPYC, Intel Xeon).", "r²SCAN+rVV10 forces on displaced atoms in VASP, 4 runs (20 atoms): 716 to 1,099 s each on 16 vCPUs (AMD EPYC).", "LDA relaxation in VASP, 2 runs (20 atoms): 174 to 296 s each on 16 vCPUs (AMD EPYC, Intel Xeon).", "LDA forces on displaced atoms in VASP, 2 runs (20 atoms): 508 to 547 s each on 16 vCPUs (AMD EPYC).", "PBEsol levels on a fine mesh in VASP, 2 runs (20 atoms): 147 to 291 s each on 16 vCPUs (AMD EPYC, Intel Xeon)."]}